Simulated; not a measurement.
{"formula": "Hf2Zr3Sb3", "space_group": "P6_3/mcm", "property": "magnetic ordering temperature, exchange couplings and magnons", "method": {"name": "r²SCAN linear response, with a classical Monte Carlo", "program": "The DFT code and UppASD 6.0.2"}, "notes": ["The spins are turned slightly, with all the electrons free to relax, and the energy is mapped on E = −Σ J e·e over pairs of unit vectors, so a positive J favours parallel spins.", "The Curie–Weiss temperature is much rougher than an ordering temperature, and can have the wrong sign where couplings compete.", "A coupling's neighbours are the number of such pairs that an atom of its first site has, on average.", "The values leave out spin–orbit coupling."], "caution": "Some of these results are doubtful; see the notes after them.", "structure": {"cell": {"a": 8.465, "c": 5.731}, "sites": [["Hf", "4d", "1/3", "2/3", 0], ["Zr", "6g", 0.2555, 0, 0.25], ["Sb", "6g", 0.6125, 0, 0.25]], "relaxed_in": "r²SCAN", "starting_structure": "a calculated one from the Alexandria database"}, "values": {"curie_temperature_K": 93, "mean_field_temperature_K": 124, "curie_weiss_temperature_K": 124, "model_keeps_the_order": true, "magnon_bandwidth_meV": 204, "spin_wave_stiffness_meV_Å2": 554, "exchange_stiffness_pJ_per_m": 1.6, "mean_spins_with_what_they_induce_μB": {"Zr": 0.43}, "chief_couplings": [{"pair": "Zr–Zr", "distance_Å": 3.59, "neighbours": 4, "J_meV": 1.88}, {"pair": "Zr–Zr", "distance_Å": 3.75, "neighbours": 2, "J_meV": 3.1}, {"pair": "Zr–Zr", "distance_Å": 5.03, "neighbours": 2, "J_meV": 1.32}, {"pair": "Zr–Zr", "distance_Å": 5.19, "neighbours": 2, "J_meV": 4.62}, {"pair": "Zr–Zr", "distance_Å": 5.73, "neighbours": 2, "J_meV": 0.78}, {"pair": "Zr–Zr", "distance_Å": 6.85, "neighbours": 4, "J_meV": 0.67}]}, "ground_state": {"method": "r²SCAN", "program": "dft", "energy_above_hull_meV_per_atom": 41, "magnetic_order": "ferromagnetic", "kind_of_order_is_decided_in_this_method": false}, "notes_on_the_results": {"notes": ["No d or f shell in it has a moment of over 0.25 μB, so the model takes the atoms with the largest moments for its spins. Such moments needn't act as rigid spins, so its temperatures may be far off.", "In this calculation it is a metal.", "All of one atom's couplings add up to: Zr +32.0 meV. The model fades them out between 12 and 24 Å, and each sum is of the faded ones, though the chief couplings are given whole.", "In the model this order is stable against every small turn, so no spiral, canting or other order lies lower.", "Moments this small change their size as they turn, which the model leaves out, so the temperatures may be wrong by a factor of two or more.", "The magnons are from linear spin-wave theory without anisotropy. Their stiffness is the geometric mean of three principal values that run from 400 to 1100 meV Å². The higher magnons would be broadened by the electrons' spin flips. The model holds these small moments at a fixed size, so its magnons may be far off.", "The response is on a k-mesh of 324 points, with a smearing of 0.1 eV.", "A metal's distant couplings converge slowly. In our test on 142 metals of up to 16 atoms, by the force theorem, a k-mesh 1.5 times as fine, with the couplings faded out by 36 Å, changed the mean-field temperature by a median 1%. It changed those stiffnesses and magnon speeds that we would give as values by a median 3%, and one in ten by over 14%, and it reversed the order's stability against small turns in 9 of the metals.", "The remaining notes are on the crystal's structure and ground state.", "The magnetic order is undecided, since the lowest states are too close to rank with confidence. DFT often gives a metal weak moments that the real one lacks, so this one's may not be real."]}, "run_times": {"this_property": ["r²SCAN single point (16 atoms, 80 k-points, spin-polarised, light settings): 55 s on 4 vCPUs (Intel Xeon).", "r²SCAN single point with exchange couplings (16 atoms, 324 k-points, spin-polarised): 7.5 min on 16 vCPUs (Intel Xeon).", "UppASD, classical Heisenberg Monte Carlo temperature scan with the model's ground state and spin waves (6 spins and 2,904 couplings per cell, supercells of some thousands of spins): 7.7 min on 2 vCPUs (AMD EPYC).", "Together these used 2.3 vCPU-hours."]}}